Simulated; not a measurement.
{"formula": "Zr2Ti5Co2Rh", "space_group": "P4/mbm", "property": "plasma frequency and Fermi velocity", "method": {"name": "r²SCAN", "program": "The DFT code and BoltzTraP2 26.3.1", "known_error": "In our tests on 28 metals, its plasma frequencies missed the measured ones by 13% in the median and were mostly too high, most of all in the magnets Fe and FeSn, at 1.7 and 2.6 times the measured."}, "notes": ["BoltzTraP2 interpolated the bands from 450 irreducible k-points. The sums over the Fermi surface are at 300 K, without spin–orbit coupling. The plasma frequency is Drude's, unscreened. All electrons are taken to have one mean free path λ, which isn't calculated. Correlations that make electrons heavier are left out.", "The remaining notes are on the crystal's structure and ground state.", "r²SCAN puts the magnetic metals Cr, Fe and Co too low in energy beside many of their compounds, so one that has been made can seem unstable, most of all where that element is among its competing phases."], "values": {"plasma_frequency_eV": 2.42, "rms_fermi_velocity_1e5_m_per_s": 1.96, "resistivity_times_mean_free_path_1e-16_ohm_m2": 18.7, "lowest_plasma_frequency_eV": 1.87, "highest_plasma_frequency_eV": 3.25, "resistivity_times_mean_free_path_along_best_axis_1e-16_ohm_m2": 11.3, "resistivity_times_mean_free_path_along_worst_axis_1e-16_ohm_m2": 27.9}, "structure": {"cell": {"a": 10.326, "c": 3.069}, "sites": [["Zr", "4g", 0.1777, 0.6777, 0], ["Ti", "2c", 0, 0.5, 0.5], ["Ti", "8j", 0.0588, 0.2044, 0.5], ["Co", "4g", 0.3712, 0.8712, 0], ["Rh", "2a", 0, 0, 0]], "relaxed_in": "r²SCAN", "starting_structure": "a calculated one from the Alexandria database"}, "ground_state": {"method": "r²SCAN", "program": "dft", "energy_above_hull_meV_per_atom": 57, "magnetic_order": "none"}, "notes_on_the_results": {"notes": ["The plasma frequency is 1.87 eV in the ab plane and 3.25 along c, with a root mean square of 2.42. On their own k-mesh, these sums have 0.96 states per eV and atom at the Fermi level.", "The resistivity times λ is 27.9 × 10⁻¹⁶ Ω m² in the ab plane and 11.3 along c, with a harmonic mean of 18.7."]}, "run_times": {"this_property": ["r²SCAN single point with band energies, 7 runs (20 atoms, 144 k-points): from 19 s (bands at 42 k-points) to 3.0 min (bands at 320 k-points) on 16 vCPUs, summing to 8.7 min.", "BoltzTraP2, band interpolation and Boltzmann transport, 4 runs (20 atoms, 17 bands): from 5 s (42 irreducible k-points) to 6 s (190 irreducible k-points) on 4 vCPUs (AMD EPYC), summing to 21 s.", "Together these used 2.3 vCPU-hours."]}}